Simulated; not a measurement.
{"formula": "SrMnSbF", "space_group": "P4/nmm", "property": "electronic permittivity and Born charges", "method": {"name": "HSE06 perturbation theory, with the ions held, on the structure from r²SCAN, in its magnetic order", "program": "dft", "known_error": "In our tests of HSE06 on 15 magnetic insulators, beside four in which it gave no value or didn't finish, the electronic permittivity was typically 6% from the measured one, and no crystal's mean error was much over 10%, except in two compounds of Eu, whose values were 20 and 51% too high."}, "notes": ["The indices and the reflectance, at normal incidence, hold well below the gap and above the vibrations, and the polarisability is by Clausius and Mossotti's relation. A single permittivity is a mean over directions, and the single index and the reflectance follow from the mean electronic permittivity. The principal indices are listed lowest first, and the birefringence is their spread.", "Tensors have x along a and y in the plane of a and b, and a Born tensor is that of the atom at its site's listed position, with a row for each direction of the field.", "The structure's stability wasn't tested in HSE06.", "The values leave out spin–orbit coupling.", "The remaining notes are on the crystal's structure and ground state.", "r²SCAN can choose the wrong magnetic order, or give one to a crystal that really has none."], "caution": "Some of these results are doubtful; see the notes after them.", "structure": {"origin_choice": 2, "cell": {"a": 4.321, "c": 9.477}, "sites": [["Sr", "2c", 0.25, 0.25, 0.3638], ["Mn", "2a", 0.75, 0.25, 0], ["Sb", "2c", 0.25, 0.25, 0.8222], ["F", "2b", 0.75, 0.25, 0.5]], "relaxed_in": "r²SCAN", "starting_structure": "a calculated one from the Materials Project"}, "values": {"electronic_permittivity": 6.77, "refractive_index": 2.6, "principal_refractive_indices": [2.195, 2.782, 2.782], "birefringence": 0.587, "reflectance_below_the_gap": 0.198, "electronic_polarisability_Å3_per_formula_unit": 13.9, "electronic_permittivity_tensor": [[7.74, 0, 0], [0, 7.74, 0], [0, 0, 4.82]], "born_charges_e": [{"site": "Sr", "mean": 2.96, "tensor": [[2.66, 0, 0], [0, 2.66, 0], [0, 0, 3.56]]}, {"site": "Mn", "mean": 0.97, "tensor": [[1.31, 0, 0], [0, 1.31, 0], [0, 0, 0.31]]}, {"site": "Sb", "mean": -2.11, "tensor": [[-2.52, 0, 0], [0, -2.52, 0], [0, 0, -1.28]]}, {"site": "F", "mean": -1.83, "tensor": [[-1.45, 0, 0], [0, -1.45, 0], [0, 0, -2.58]]}]}, "ground_state": {"method": "r²SCAN", "program": "dft", "energy_above_hull_meV_per_atom": 0, "magnetic_order": "antiferromagnetic"}, "notes_on_the_results": {"notes": ["Where the gap without exact exchange is narrow or closed, as it is here, HSE06's electronic permittivity can be far off.", "The remaining notes are on the crystal's structure and ground state.", "Without a U, the gap in r²SCAN of a compound with moments on an open d shell can be several times too narrow."]}, "run_times": {"this_property": ["HSE06 single point (8 atoms, 75 k-points, spin-polarised): 98 s on 16 vCPUs (AMD EPYC).", "HSE06 DFPT permittivity and Born charges with their ground state (8 atoms, 75 k-points, 400-point k-mesh for the field's response in a reduced basis, 18-point k-mesh for the exact exchange in that response, spin-polarised): 14 min on 32 vCPUs (AMD EPYC).", "Together these used 7.7 vCPU-hours."]}}